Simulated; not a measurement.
{"material": "A free film of antipolar orthorhombic (Pbca) ZrO2 with (201) faces, 7 layers of cations thick, at its crystal's own lattice, bare", "series": ["A free film of antipolar orthorhombic (Pbca) ZrO2 with (201) faces, at its crystal's own lattice, bare. What changes is the thickness.", "A free film of ZrO2 with faces that come from the fluorite cube's {110}, 7 layers of cations thick, at its crystal's own lattice, bare. What changes is the phase and its face.", "A free film of a compound in the phase antipolar orthorhombic (Pbca) with (201) faces, 7 layers of cations thick, at its crystal's own lattice, bare. What changes is the compound."], "method": "Plane-wave PAW DFT in VASP 6.6.1, with static nuclei and a 600 eV cutoff, on a neutral periodic film of Zr28O56 with 14 Å of vacuum and a dipole correction. It was cut from the crystal's r²SCAN+rVV10 structure (indexed on a cell of 10.068, 5.263 and 5.085 Å at 90.0°, 90.0° and 90.0°), with a face of 5.263 × 14.311 Å at 90.0°. Energies are on a 2×1 k-mesh that is shifted off Γ. Levels are on a 2×2 one with Γ, which can miss a band's edge, and so are HSE06's energies, as differences from r²SCAN+rVV10's. One-shot HSE06 is HSE06's energy and levels on r²SCAN+rVV10's orbitals, without self-consistency. There is no vibrational energy, substrate or electrode. The learned potential PET-MAD, with an electrostatic term of ours, relaxed 2839 arrangements of a face on 5 cuts of the crystal, with the inside held, and then 99 whole films. It also relaxed 9 starts made from the forms that like films take at another thickness or strain, in a smaller cell or in a like compound. With steps from PET-MAD, r²SCAN+rVV10 relaxed 2 structures, and this is the lowest that keeps the phase. The others ended +0.52 eV from it. No larger cell was searched, and no other phase unless this film or a like one fell into it. Every atom was free, with no symmetry. The other functionals' values are single points on that structure and on its crystal's. By our own marks, a film keeps its phase if at most a twentieth of its middle layers' bonds break, as few are new, and as vectors they lie within 0.35 Å of the crystal's on average. A bond that moves by over 1.2 Å counts as broken.", "known_errors": ["r²SCAN+rVV10's bare surface energies, as means over Wulff shapes, against 17 measured on oxides, nearly all by calorimetry on powders: 28% off on average (our mark is 25%), and 7 are too large in size; the changes between them are 79% off (mark 50%), and 37 of 49 go the right way. This missed our marks. The measurements disagree too: monoclinic ZrO2 has 3.45 J/m² by its heat of solution (Radha et al., 2009), and 1.93 by that of adsorbing water (Drazin and Castro, 2015).", "r²SCAN+rVV10's shifts of the outer atoms, against 18 from diffraction on TiO2, Al2O3, MgO and ZnO: 64% off on average (our mark is 40%), and 12 are too large in size; 16 of 18 have the right sign. This missed our marks.", "The crystals' ionisation energies in HSE06, one-shot or self-consistent, against 9 from photoemission on oxides and GaN: 7% off on average (our mark is 10%), and 3 are too large in size; the changes between them are 71% off (mark 50%), and 24 of 27 go the right way. This missed our marks.", "A search with twice the effort, from another seed, found a lower form, by over 0.02 J/m², in 0 of 40 bare films that keep their phase. The largest gain was 0.00 J/m², or 0% of their mean surface energy.", "The records give the forms so found, but a film with no such start may have missed as much.", "In PBEsol, Quantum ESPRESSO's energies for each area differ from VASP's by 1.1% on average, in 82 of our bare films.", "On average over the 319 of our bare ZrO2 films that had both, one-shot HSE06 differs from self-consistent HSE06 by 0.2% in the energy for each area, +0.05 eV (+0.6%) in the ionisation energy and +0.12 eV (+2.4%) in the gap."], "thickness_at_the_crystal's_density_nm": 1.25, "r²SCAN+rVV10_phase": "Of the 134 bonds that its middle has as cut, it has broken 6, and it has made 4 new. As vectors they lie 0.31 Å from the crystal's. The coordination there is 6.8. So it keeps its phase.", "energies": {"about": "The film's energy over that of its crystal, for the area of its two faces, so it's their mean.", "surface_energy_J_per_m2": {"r²SCAN+rVV10": 1.747, "r²SCAN": 1.512, "PBEsol": 1.43, "LDA": 1.678, "one-shot HSE06": 1.432, "spread_as_percent_of_the_main_value": 18}, "the_compound's_usual_phase": "monoclinic (P2₁/c)", "the_film's_energy_over_that_phase's_crystal_meV_per_cation": {"r²SCAN+rVV10": 607.7, "r²SCAN": 547.6, "PBEsol": 521.2, "LDA": 589.8, "one-shot HSE06": 535.4}, "its_own_crystal's_part_of_that_meV_per_cation": {"r²SCAN+rVV10": 21.0, "r²SCAN": 39.8, "PBEsol": 41.0, "LDA": 26.4, "one-shot HSE06": 54.5}}, "r²SCAN+rVV10_stress": {"about": "The film's stress beyond its crystal's, as the mean of its two faces. It's positive where a face would shrink, and x is along the cell's first axis.", "surface_stress_N_per_m": {"xx": -1.04, "yy": 7.49, "xy": 0.36}}, "levels_eV": {"the_top's_vacuum_over_the_bottom's": {"r²SCAN+rVV10": 0.0, "r²SCAN": 0.0, "PBEsol": 0.0, "LDA": 0.0}, "about_the_edges": "Against the vacuum beside each face. The film's own edges are its last filled and first empty levels, wherever in the film they lie. The crystal's edges are those of the bulk, placed by the mean potential at the middle layers' cations, so they leave out surface states and confinement.", "the_film's_own_edges": {"r²SCAN+rVV10": {"top": {"ionisation_energy": 6.07, "electron_affinity": 1.94}, "bottom": {"ionisation_energy": 6.06, "electron_affinity": 1.94}, "gap": 4.13}, "one-shot HSE06": {"top": {"ionisation_energy": 6.78, "electron_affinity": 1.49}, "bottom": {"ionisation_energy": 6.78, "electron_affinity": 1.49}, "gap": 5.29}}, "the_crystal's_edges": {"r²SCAN+rVV10": {"top": {"ionisation_energy": 6.35, "electron_affinity": 2.0}, "bottom": {"ionisation_energy": 6.35, "electron_affinity": 1.99}, "gap": 4.36}, "one-shot HSE06": {"top": {"ionisation_energy": 7.1, "electron_affinity": 1.53}, "bottom": {"ionisation_energy": 7.1, "electron_affinity": 1.53}, "gap": 5.57}}}, "r²SCAN+rVV10_structure": {"about": "Coordinations are Hoppe's effective ones, with their weighted bond lengths. An anion's charge is Bader's, with its hydrogens'. A face's anions are those down to 1.2 Å under its outer layer of cations.", "space_group_within_0.05_A": "P-1", "its_cut_leaves_two_like_faces": true, "the_crystal": {"coordination": 6.8, "bond_A": 2.151, "bader_charge_e": 2.68, "anions": ["8 O on 3 cations at 2.12 Å, -1.34 e", "8 O on 4 cations at 2.19 Å, -1.35 e"]}, "layers_of_cations_from_the_top": {"coordination": [4.8, 6.3, 6.7, 7.0, 6.7, 6.3, 4.8], "bond_A": [2.058, 2.137, 2.165, 2.175, 2.165, 2.137, 2.058], "bader_charge_e": [2.6, 2.66, 2.67, 2.68, 2.67, 2.66, 2.6]}, "spacings_between_them_A": [1.707, 1.786, 1.779, 1.779, 1.786, 1.707], "their_changes_from_the_crystal's_percent": [-4.6, -0.2, -0.6, -0.5, -0.2, -4.6], "each_face's_anions_and_any_foreign_ones_inside": {"top": ["2 O on 2 cations at 2.06 Å, -1.33 e", "6 O on 3 cations at 2.14 Å, -1.32 e"], "bottom": ["2 O on 2 cations at 2.06 Å, -1.33 e", "6 O on 3 cations at 2.14 Å, -1.32 e"]}, "cell_A": [[5.263, 0.0, 0.0], [0.0, 14.311, 0.0], [0.0, 0.0, 26.2]], "fractional_positions": {"O": "0.5130 0.6577 0.7326; 0.5187 0.1566 0.7313; 0.2590 0.3928 0.7173; 0.2611 0.8925 0.7151; 0.7344 0.4116 0.7038; 0.7335 0.9101 0.7028; 0.1146 0.5432 0.6717; 0.1220 0.0408 0.6679; 0.2218 0.2541 0.6505; 0.2185 0.7545 0.6484; 0.6222 0.5738 0.6403; 0.6348 0.0674 0.6395; 0.7383 0.2723 0.6381; 0.7409 0.7702 0.6379; 0.3873 0.4095 0.6135; 0.3786 0.9047 0.6053; 0.9033 0.4654 0.5839; 0.8835 0.9456 0.5789; 0.2503 0.1271 0.5747; 0.2585 0.6277 0.5737; 0.7503 0.1545 0.5600; 0.7500 0.6553 0.5587; 0.0955 0.2942 0.5507; 0.1129 0.7820 0.5392; 0.5991 0.3629 0.5257; 0.6045 0.8368 0.5134; 0.2482 0.5030 0.5064; 0.2530 0.0037 0.5059; 0.7471 0.0269 0.4940; 0.7520 0.5276 0.4936; 0.3956 0.1939 0.4867; 0.4010 0.6677 0.4743; 0.8872 0.2486 0.4609; 0.9047 0.7365 0.4494; 0.2501 0.3753 0.4413; 0.2498 0.8761 0.4400; 0.7416 0.4029 0.4263; 0.7498 0.9035 0.4252; 0.1166 0.0850 0.4211; 0.0969 0.5653 0.4161; 0.6215 0.1259 0.3947; 0.6130 0.6211 0.3865; 0.2591 0.2604 0.3622; 0.2619 0.7583 0.3619; 0.3652 0.9632 0.3605; 0.3779 0.4568 0.3597; 0.7816 0.2760 0.3517; 0.7785 0.7764 0.3496; 0.8781 0.9898 0.3321; 0.8856 0.4874 0.3283; 0.2665 0.1204 0.2972; 0.2658 0.6190 0.2961; 0.7390 0.1381 0.2849; 0.7412 0.6378 0.2827; 0.4815 0.8740 0.2687; 0.4872 0.3729 0.2674", "Zr": "0.4670 0.5249 0.7020; 0.4684 0.0246 0.7017; 0.5017 0.2894 0.7011; 0.5005 0.7860 0.7000; 0.0211 0.3950 0.6469; 0.0183 0.8931 0.6465; 0.9670 0.1488 0.6260; 0.9673 0.6434 0.6248; 0.4569 0.2670 0.5715; 0.4620 0.7640 0.5711; 0.5351 0.5122 0.5648; 0.5342 0.0154 0.5642; 0.9664 0.3935 0.5011; 0.0347 0.1403 0.5005; 0.9654 0.8902 0.4995; 0.0338 0.6371 0.4989; 0.4659 0.0151 0.4358; 0.4650 0.5184 0.4352; 0.5382 0.2666 0.4289; 0.5432 0.7635 0.4285; 0.0329 0.3872 0.3752; 0.0331 0.8818 0.3740; 0.9818 0.1374 0.3535; 0.9791 0.6356 0.3531; 0.4996 0.2446 0.3000; 0.4985 0.7412 0.2989; 0.5318 0.0059 0.2983; 0.5333 0.5057 0.2980"}}, "run_times": ["a crystal's r²SCAN+rVV10 relaxation in VASP, with steps from PET-MAD, 10 runs (12 to 24 atoms): 274 to 1,537 s each on 16 vCPUs (AMD EPYC, Intel Xeon).", "a search of the faces with the learned potential PET-MAD, 6 runs (84 atoms): 292 to 1,273 s each on 16 vCPUs (AMD EPYC, Intel Xeon).", "a film's r²SCAN+rVV10 relaxation in VASP, with steps from PET-MAD, 2 runs (84 atoms): 858 to 1,480 s each on 32 vCPUs (AMD EPYC).", "relaxations with the learned potential PET-MAD, 3 runs (84 atoms): 46 to 129 s each on 8 vCPUs (AMD EPYC, Intel Xeon).", "a film's single points in VASP, in r²SCAN+rVV10, r²SCAN, PBEsol and the LDA, with Bader's charges by critic2 (84 atoms): 1,945 s on 32 vCPUs (AMD EPYC).", "a film's one-shot HSE06 single point in VASP, after one in r²SCAN+rVV10 (84 atoms): 2,536 s on 32 vCPUs (Intel Xeon).", "a crystal's single points in VASP, in r²SCAN+rVV10, r²SCAN, PBEsol and the LDA, with Bader's charges by critic2, 3 runs (12 to 24 atoms): 179 to 523 s each on 16 vCPUs (AMD EPYC).", "a crystal's one-shot HSE06 single point in VASP, after one in r²SCAN+rVV10, 2 runs (24 atoms): 330 to 877 s each on 16 vCPUs (AMD EPYC).", "a crystal's one-shot HSE06 single point in VASP, after one in r²SCAN+rVV10 (12 atoms): 197 s on 8 vCPUs (AMD EPYC).", "a crystal's r²SCAN+rVV10 relaxation in VASP, with steps from PET-MAD, 2 runs (12 atoms): 330 to 446 s each on 8 vCPUs (Intel Xeon)."]}